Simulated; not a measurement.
{"formula": "Cs4Rb3NaBr8", "space_group": "R-3m", "property": "refractive index and optical absorption", "method": {"name": "r²SCAN+rVV10 by independent particles, moved to HSE06's gap, without excitons, local fields, phonons or spin–orbit coupling", "program": "dft", "known_error": "In our tests on 54 crystals with direct gaps over 1.2 eV, it missed the refractive index measured below the gap by 3% on average, while Abbe numbers were about a quarter too high, and absorption near the edge was often only half the measured."}, "notes": ["The onsets rest on HSE06's gap, which is too narrow in such halides, and leave out excitons, which lower a real edge and so take back part of that error. In our tests on five, that gap lay from 1.5 eV under the measured edge of absorption to 0.3 above it.", "The remaining notes are on the crystal's structure and ground state.", "The gap of a halide in r²SCAN+rVV10 is typically 25 to 35% too narrow, by our tests."], "caution": "Some of these results are doubtful; see the notes after them.", "values": {"refractive_index_at_long_wavelengths": 1.63, "electronic_permittivity": 2.64, "refractive_index_at_589_nm": 1.65, "birefringence_at_long_wavelengths": 0.003, "birefringence_at_589_nm": 0.004, "abbe_number": 37, "onset_of_direct_absorption_at_1_per_μm_eV": 5.39, "onset_above_band_gap_eV": 0.03, "onset_of_direct_absorption_at_10_per_μm_eV": 6.19, "direct_absorption_at_589_nm_per_μm": 0, "efficiency_of_an_ideal_solar_cell_0.5_μm_thick_by_direct_absorption_percent": 0.0}, "structure": {"cell": {"a": 9.747, "c": 24.264}, "sites": [["Cs", "3a", 0, 0, 0], ["Cs", "9e", 0.5, 0, 0], ["Rb", "9d", 0.5, 0, 0.5], ["Na", "3b", 0, 0, 0.5], ["Br", "6c", 0, 0, 0.2444], ["Br", "18h", 0.158, 0.842, 0.5739]], "relaxed_in": "r²SCAN+rVV10", "starting_structure": "a calculated one from the Alexandria database"}, "ground_state": {"method": "r²SCAN+rVV10", "program": "dft", "energy_above_hull_meV_per_atom": 48, "magnetic_order": "none"}, "notes_on_the_results": {"notes": ["Every transition is moved up by 0.67 eV, which makes the least direct gap 5.37 eV, as in HSE06. That is also its band gap. The calculated cell is nearly 4 copies of a smaller one, whose bands it folds together, so the least direct gap here may be an indirect gap of that smaller cell.", "The transition across r²SCAN+rVV10's least direct gap, at Γ in this cell's folded zone, is allowed: its Kane energy 2|p|²/m is 5.85 eV, as a mean over polarisations (5.6 across c and 6.4 along c). That is summed over the 3 transitions within about 0.03 eV of the lowest.", "The polarisations' onsets lie close together: their spread, from where one reaches 1 per μm to where all do, is 0.02 eV.", "Up to 12 eV, the mean ε₂, smoothed by 0.1 eV, has peaks of 3.4 at 8.1 eV and 4.0 at 9.8 eV.", "Spin–orbit coupling, which is left out, narrows the band gap by 0.17 eV, and may move the onsets by as much."]}, "run_times": {"this_property": ["HSE06 single point (16 atoms, 2×2×2 k-mesh): 6 s on 16 vCPUs (AMD EPYC).", "r²SCAN+rVV10 single point with independent-particle optics (16 atoms, 3×3×3 k-mesh, 174 bands, k·p interpolation between the k-points): 90 s on 4 vCPUs (Intel Xeon).", "r²SCAN+rVV10 single point with independent-particle optics (16 atoms, 3×3×3 k-mesh, 1 k-point for the optics, 58 empty bands): 59 s on 4 vCPUs (Intel Xeon).", "Together these used 12 vCPU-minutes."]}}